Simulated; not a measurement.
{"step": "COOH* → CO2* + H*", "face": "Mo₅Si₃(110)", "about": "Part of a network of reactions for the thermal atomic layer deposition of Mo5Si3 on itself. The slab was cut from the crystal at rev-vdW-DF2's lattice (a = 9.661, c = 4.905 Å), and is 6.8 Å thick, with its lowest 39% of atoms held and Si outermost. In rev-vdW-DF2 it had the lowest surface energy of 18 endings of 3 low-index faces that aren't polar, each in its smallest cell, at chemical potentials midway between those of the film's equilibria with its two neighbouring solids. In rev-vdW-DF2's tests of this slab with Cl, CO and an adatom, a finer k-mesh than the energies' moved an energy of adsorption by up to 0.01 eV (0.7%), a wider cell (where the site was the same) by 0.010 eV (0.5%), and more held layers by 0.11 eV (5.8%), where the percentages are of those energies' mean size.", "method": "Plane-wave PAW DFT in our DFT code. rev-vdW-DF2 made the structures and vibrations, from starts that learned potentials proposed, and r²SCAN+rVV10, optB88-vdW and RPBE are single points on those structures. optB88-vdW is close kin to rev-vdW-DF2, so their agreement shows little, and RPBE has no dispersion, so it binds large fragments too weakly. A star marks what is adsorbed. Each fragment is alone in its cell on a clean face, where a film that grows is crowded and rough. Energies are electronic, with no zero-point energy unless they say so. The slab is Mo30Si24, with its lowest 21 atoms held, in a cell of 1.01 nm² by 22.5 Å, with a dipole correction. Its k-mesh is 2×2 shifted for structures and 3×3 for energies, which are extrapolated from a Gaussian smearing of 0.2 eV. Each energy had a search for lower electronic states. rev-vdW-DF2's also tested for a magnet, and the other methods have spin only where it found one. Wavenumbers are with the slab held still, so by the reduced mass the stretch of a bond to one of its atoms is too low, by up to about half where that atom is much the lighter. Reactants and products are each at their lowest found, and apart, from runs that aren't among those timed here. Atoms count as bonded within 1.22 times the sum of their covalent radii plus 0.1 Å, and hollows of different stacking aren't told apart.", "search": "The learned potential PET-MAD began 18 scans and 40 guesses with the bonds half made, and refined the lowest, which it also tried at 24 other places. Another learned potential climbed from 32 copies of the lowest tops. DFT tried 3 of the lowest paths, and a lower one may exist. Moves between sites and conformers are taken to be faster than the step. One calculator jumped between all these structures, which is the likely cause of any warning on its trajectory's energy.", "known_errors": ["Against 15 barriers of small molecules on Ru, Rh, Ir and NiAl, derived from measurements (three are those of functionals that match molecular beams, one of them RPBE), the mean absolute error was 0.41 eV (46% of the mean size) in rev-vdW-DF2, 0.50 (55%) in r²SCAN+rVV10, 0.35 (39%) in optB88-vdW and 0.16 (18%) in RPBE. On average rev-vdW-DF2 put the 7 from the gas 0.56 eV (77%) too low, the 5 splittings on the surface 0.29 eV (31%) too low and the 3 recombinations 0.28 eV (22%) too high. In rev-vdW-DF2, 29 differences between them of over 0.2 eV (0.87 on average) were 58% off, and 86% had the right sign. So rev-vdW-DF2 missed our pass mark (0.2 eV and 25%, with differences under 50% off and 85% right in sign). RPBE met it. Trends between faces are barely tested. No measured case had a halogen, a precursor or a large ligand, or was on Mo or a silicide.", "A random 162 steps were searched again on PET-MAD alone, about three times as hard and from another seed. In rev-vdW-DF2 its top was over 0.1 eV lower (about 14% of a typical barrier) in 24, and that much higher in 11. Only 10 of the lower ones were converged saddles that lead to the products, and those were at most 0.5 eV lower.", "As a test of the program alone, VASP made r²SCAN+rVV10 single points on the same structures for 1099 steps of smaller fragments without spin. Its barriers differed from our DFT code's by a mean 0.004 eV (0.6% of their mean size), and by at most 0.03."], "outcome": "The top is a saddle that was converged on DFT's forces, with a negative curvature along its mode. DFT relaxations from its two sides gave the structures before and after it. Those could stop at 0.05 eV/Å, so either may be a shelf and no true minimum.", "top_above_the_reactants_eV": {"rev-vdW-DF2": 0.88, "r²SCAN+rVV10": 1.0, "optB88-vdW": 0.88, "RPBE": 0.93, "range": "0.12 eV, 13% of their mean size (0.12 eV without RPBE)"}, "reaction_energy_eV": {"rev-vdW-DF2": -0.31, "r²SCAN+rVV10": -0.37, "optB88-vdW": -0.34, "RPBE": -0.17, "range": "0.20 eV, 67% of their mean size (0.06 eV without RPBE)", "signs": "agree"}, "rates": {"about": "By transition-state theory, at kT/h over the highest in free energy of the top and the two sides, with no tunnelling, diffusion or count of equivalent paths. Where two fragments meet, a constant is per site, and is to be multiplied by both coverages. The adsorbate's atoms vibrate harmonically on a rigid slab, with imaginary modes and those under 50 cm⁻¹ raised to that, which understates the entropy of what is loosely bound.", "°C": [200, 300, 400], "forward": {"rev-vdW-DF2_zero_point_change_to_the_top_eV": -0.19, "rev-vdW-DF2_prefactor_over_the_top_at_300_°C_per_s": "3.6e+12", "log10_rate_constant_per_s": {"rev-vdW-DF2": [5.1, 6.5, 7.4], "r²SCAN+rVV10": [3.8, 5.4, 6.5], "optB88-vdW": [5.1, 6.4, 7.4], "RPBE": [4.6, 6.0, 7.0], "range": [1.3, 1.1, 0.9], "range_without_RPBE": [1.3, 1.1, 0.9]}}, "backward": {"rev-vdW-DF2_zero_point_change_to_the_top_eV": -0.05, "rev-vdW-DF2_prefactor_over_the_top_at_300_°C_per_s": "8.0e+12", "log10_rate_constant_per_s": {"rev-vdW-DF2": [0.8, 3.0, 4.5], "r²SCAN+rVV10": [-1.1, 1.3, 3.1], "optB88-vdW": [0.5, 2.7, 4.2], "RPBE": [1.7, 3.7, 5.1], "range": [2.8, 2.4, 2.0], "range_without_RPBE": [1.9, 1.7, 1.4]}}}, "in_rev-vdW-DF2": {"apart": {"COOH*": "O to 1 Mo; C to 1 Mo", "H*": "H to 2 Mo", "CO2*": "O to 2 Mo; C to 1 Si"}, "along_the_path": {"before": {"eV_against_the_top_on_the_structures_mesh": -0.86, "parting_O3–H4_Å": 0.98, "bonded": "O to 1 Mo; C to 1 Mo"}, "top": {"eV_against_the_top_on_the_structures_mesh": 0.0, "parting_O3–H4_Å": 1.47, "bonded": "O to 1 Mo; C to 1 Mo; H to 1 Si"}, "after": {"eV_against_the_top_on_the_structures_mesh": -0.4, "parting_O3–H4_Å": 2.62, "bonded": "O to 1 Mo; C to 1 Mo; H to 1 Si"}}, "at_the_top": {"bonds_to_the_slab_Å": {"O1–Mo(s)": [2.1], "C2–Mo(s)": [2.21], "H4–Si(s)": [1.66]}, "own_bonds_Å": {"O1–C2": 1.3, "C2–O3": 1.25}, "bader_charge_e": -1.03, "bader_charges_e": {"O1": -1.11, "C2": 1.23, "O3": -1.06, "H4": -0.09}, "work_function_eV": {"clean": 4.92, "with_it": 5.47}, "d_band_centre_of_the_bonded_atoms_when_clean_eV": -0.32, "largest_move_of_a_slab_atom_Å": 0.2, "wavenumbers_cm-1": "1109i 97 140 213 336 395 498 742 785 1114 1217 1495", "structure_Å": "O1 0.00 0.00 1.17; C2 -0.64 -1.13 1.07; O3 -0.73 -1.91 2.05; H4 -1.42 -3.09 1.50; Mo(s) 0.46 0.50 -0.82; Mo(s) -1.38 -1.50 -0.98; Si(s) -1.91 -3.91 0.14"}}, "run_times": ["a search for a fragment's poses with the learned potential PET-MAD (58 atoms): 278 s on 16 vCPUs (AMD EPYC).", "a search for a step's saddles with the learned potential PET-MAD (58 atoms): 399 s on 16 vCPUs (AMD EPYC).", "rev-vdW-DF2 search for a saddle and its ends in our DFT code, with the learned potential PET-MAD choosing the steps, 2 runs (58 atoms): 217 to 306 s each on 16 vCPUs (AMD EPYC).", "rev-vdW-DF2 relaxation of a slab in our DFT code (54 atoms): 20 s on 16 vCPUs (AMD EPYC).", "rev-vdW-DF2 single point on a slab in our DFT code, with a search for lower electronic states, 3 runs (54 to 58 atoms): 14 to 211 s each on 16 vCPUs (AMD EPYC, Intel Xeon).", "r²SCAN+rVV10 single point on a slab in our DFT code, with a search for lower electronic states, 2 runs (54 to 58 atoms): 82 to 105 s each on 16 vCPUs (AMD EPYC, Intel Xeon).", "optB88-vdW single point on a slab in our DFT code, with a search for lower electronic states, 2 runs (54 to 58 atoms): 19 to 50 s each on 16 vCPUs (AMD EPYC, Intel Xeon).", "RPBE single point on a slab in our DFT code, with a search for lower electronic states, 2 runs (54 to 58 atoms): 16 to 19 s each on 16 vCPUs (AMD EPYC).", "searches for saddles and their ends with a learned potential, and not DFT (58 atoms): 16 s on one shared H100.", "rev-vdW-DF2 force constants of an adsorbate by finite differences in our DFT code (58 atoms): 313 s on 16 vCPUs (Intel Xeon)."]}